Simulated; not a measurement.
{"formula": "WCrB2", "space_group": "I4_1md", "property": "relaxed structure and formation energy", "method": {"name": "r²SCAN", "program": "our DFT code", "known_error": "On magnetic metals in our tests, it missed measured formation enthalpies by 0.08 eV per atom and volumes by 2% on average. Its competing phases and elements may have used any of our builds. Put on one zero, their energies agreed within 0.13 meV per atom in nine of ten, but about one magnetic run in fifty ended in another state."}, "notes": ["A learned potential took the relaxation's first steps, and DFT finished it. No distortion of lower symmetry was looked for, except any that an order of spins or orbitals brings, so the crystal may be unstable against one.", "The values with spin–orbit coupling rest on a further run, with no atom moved and the spins started along c. All the others leave it out. In our tests on six compounds, our DFT code and VASP differed by 0.01 eV per atom on average in the coupling's effect on the formation energy.", "The hull is built from a list of measured and predicted phases of these elements, in the same method. Most of those were relaxed by a learned potential and then loosely by DFT, which in a few left the potential's cell as it was.", "In our tests the cohesive energies of 22 transition metals missed by 0.4 eV per atom on average, and a compound carries its elements' errors in proportion.", "The states at the Fermi level are averaged over about 0.1 eV.", "A label such as B1 counts that element's sites, in the structure's order.", "The formation energy is relative to bcc W, antiferromagnetic bcc Cr and α-rhombohedral B.", "r²SCAN puts the magnetic metals Cr, Fe and Co too low in energy beside many of their compounds, so one that has been made can seem unstable, most of all where that element is among its competing phases. In our tests, the formation energies of CoSb, Co₂P, Zr₂Co, HfCo₂, FeGe, FeSi and Cr₃Si lay about 0.1 to 0.2 eV per atom above measured ones, but those of Pt's alloys with Cr or Fe (CrPt₃, FePt, FePt₃ and Fe₃Pt) lay about as far below.", "r²SCAN can give a metal moments that are too large, or that the real one lacks, and can choose the wrong order."], "values": {"formation_energy_eV_per_atom": -0.401, "energy_above_hull_meV_per_atom": 4, "cohesive_energy_eV_per_atom": 6.36, "band_gap_eV": 0.0, "states_at_fermi_level_per_eV_per_atom": 0.46, "unenhanced_sommerfeld_coefficient_mJ_per_K2_per_mol_of_atoms": 1.08, "density_g_per_cm3": 11.32, "volume_Å3_per_atom": 9.45, "magnetic_order": "antiferromagnetic", "kind_of_order_is_decided_in_this_method": true, "net_moment_μB_per_formula_unit": 0.0, "formation_energy_with_spin_orbit_eV_per_atom": -0.389, "band_gap_with_spin_orbit_eV": 0.0, "states_at_fermi_level_with_spin_orbit_per_eV_per_atom": 0.44, "dimensions_of_bonding": 3, "is_polar": true, "nearest_neighbours_Å": {"B–B": 1.84, "Cr–B": 2.23, "W–B": 2.27}, "neighbours": {"W": "7 B (4 at 2.27, 2 at 2.31 and 1 at 2.33 Å), 6 Cr (4 at 2.76 and 2 at 2.80 Å) and 4 W at 3.05 Å", "Cr": "7 B (2 at 2.23, 4 at 2.24 and 1 at 2.44 Å), 6 W (4 at 2.76 and 2 at 2.80 Å) and 4 Cr at 3.05 Å", "B1": "2 B at 1.84 Å (112° apart), 3 Cr (2 at 2.23 and 1 at 2.44 Å) and 4 W at 2.27 Å", "B2": "2 B at 1.84 Å (112° apart), 4 Cr at 2.24 Å and 3 W (2 at 2.31 and 1 at 2.33 Å)"}, "lowest_mixture_of_other_formulas": [{"formula": "W3CrB4", "space_group": "Pmm2", "share_of_atoms": 0.667, "formation_energy_eV_per_atom": -0.395, "structure_is_by_analogy": true}, {"formula": "CrB", "space_group": "I4_1/amd", "share_of_atoms": 0.333, "formation_energy_eV_per_atom": -0.424, "structure_is_from": "the Materials Project"}], "energy_above_that_mixture_meV_per_atom": 4}, "structure": {"cell": {"a": 3.045, "c": 16.294}, "sites": [["W", "4a", 0, 0, 0], ["Cr", "4a", 0, 0, 0.3944], ["B", "4a", 0, 0, 0.5441], ["B", "4a", 0, 0, 0.857]], "relaxed_in": "r²SCAN", "before_relaxation": {"source": "a calculated one from the Open Quantum Materials Database", "space_group": "I4_1md", "cell": {"a": 3.04, "c": 16.411}, "sites": [["W", "4a", 0, 0, 0], ["Cr", "4a", 0, 0, 0.3947], ["B", "4a", 0, 0, 0.5455], ["B", "4a", 0, 0, 0.8572]]}}, "notes_on_the_results": {"notes": ["Another structure of this formula, one from the Materials Project in space group Amm2, lies 1 meV per atom below the crystal, which counts as a tie, and has nearly the same volume."]}, "run_times": {"relaxation_and_ground_state": ["The learned potential PET-OMat, first guess at the structure, which DFT may not use (8 atoms): 13 s on 4 vCPUs (AMD EPYC).", "Our DFT code, r²SCAN single point, 10 runs (8 atoms): from 6 s (512 k-points, light settings) to 29 s (1,152 k-points, spin-polarised) on 4 vCPUs (AMD EPYC), summing to 2.5 min.", "Our DFT code, r²SCAN single point, 10 runs (spin-polarised): from 10 s (16 atoms, 200 k-points, light settings) to 63 s (16 atoms, 256 k-points, light settings) on 16 vCPUs (AMD EPYC), summing to 4.9 min.", "Our DFT code, r²SCAN relaxation, 8 runs (spin-polarised): from 10 s (8 atoms, 576 k-points, 5 steps) to 2.1 min (32 atoms, 147 k-points, 6 steps) on 16 vCPUs (AMD EPYC), summing to 6.2 min.", "Our DFT code, r²SCAN single point with band energies (16 atoms, 576 k-points, bands at 416 k-points, spin-polarised): 48 s on 16 vCPUs (AMD EPYC).", "Our DFT code, r²SCAN single point with density of states (16 atoms, 150 k-points, 1,200-point k-mesh for the density of states, spin-polarised): 34 s on 16 vCPUs (AMD EPYC).", "Our DFT code, r²SCAN+SOC single point with density of states (16 atoms, 150 k-points, 1,200-point k-mesh for the density of states): 82 s on 16 vCPUs (AMD EPYC).", "Together these used 3.9 vCPU-hours."]}}